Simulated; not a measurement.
{"formula": "BaNb0.25Sn0.75O3", "space_group": "Pm-3m", "property": "random alloy", "of": {"alloy": "BaNb1-xSnxO3", "x": 0.75}, "method": {"name": "r²SCAN on a special quasirandom cell of 80 atoms, at 0 K and without the entropy of mixing", "program": "The DFT code, and icet 4.0 for the arrangement", "known_error": "We have no test on such alloys, and in our tests on eight alloys of two metals, the mixing energy missed the measured or fitted one by 17 meV per atom on average, and by 48 in Cu–Au."}, "notes": ["In our tests two codes' mixing energies differed by up to 1.3 meV per atom, which here would be 0.03 eV in the interaction parameter.", "In our tests on metals, r²SCAN made strong magnets' moments 14% too large on average, and gave moments to many that have no magnetic order, which can also shift a mixing energy.", "Without a U, r²SCAN's gap in a compound with moments on an open d shell can be several times too narrow, or missing.", "The cell holds only 4 Nb atoms, so it is a rough stand-in for a random alloy.", "The distances are means over each shared site's 6 nearest atoms."], "caution": "Some of these results are doubtful; see the notes after them.", "structure": {"cell": {"a": 4.139}, "sites": [["Ba", "1a", 0, 0, 0], [{"Nb": 0.25, "Sn": 0.75}, "1b", 0.5, 0.5, 0.5], ["O", "3c", 0, 0.5, 0.5]], "relaxed_in": "r²SCAN", "starting_structure": "one between the relaxed BaNbO3 and BaSnO3, both begun in the structure of BaNbO3, which is a calculated one from the Materials Project"}, "values": {"mixing_energy_meV_per_atom": 11.0, "interaction_parameter_eV_per_shared_site": 0.293, "formation_energy_eV_per_atom": -2.615, "net_spin_moment_μB_per_atom": 0.04, "mean_sizes_of_spin_moments_in_atomic_spheres_μB": {"Nb": 0.35}, "density_g_per_cm3": 6.97, "volume_Å3_per_atom": 14.18, "volume_above_vegards_law_percent": 1.1, "mean_nearest_neighbour_distances_Å": {"Nb–O": 2.05, "Sn–O": 2.08}}, "ground_state": {"method": "r²SCAN", "program": "dft", "energy_above_hull_meV_per_atom": 41}, "notes_on_the_results": {"notes": ["The cell has no gap in r²SCAN, so HSE06 wasn't run.", "Among measured and predicted phases the hull is of BaSnO3 (Pm-3m), Ba5Nb4O15 (P-3m1) and Sn, and lies 30 meV per atom below the end members in this structure, from which the mixing energy is taken.", "The mixing energy takes the end members on their usual meshes, and would be 11.4 meV per atom with them on the cell's own k-points. In our tests on small cells of metals, the k-points left errors of up to 4 meV per atom in the mixing energy.", "Neither end member was found to have moments, and the cell was started with parallel spins on Nb. Another cell, which was started without spin, gave a mixing energy of 15.4 meV per atom, at x = 0.75. No other start was tried, so a lower state may exist.", "The structure is the supercell's average, in BaNbO3's symmetry, and the atoms lie up to 0.07 Å from its sites. A learned potential took the relaxation's first steps, and DFT finished it.", "The formation energy is relative to bcc Ba, grey Sn, bcc Nb and O₂ molecules."]}, "run_times": {"this_property": ["The learned potential PET-MAD, first guess at the structure, which DFT may not use, 2 runs (5 atoms): 8 to 13 s each on 4 vCPUs (AMD EPYC).", "r²SCAN single point, 9 runs: from 4 s (5 atoms, 256 k-points, light settings) to 10 s (10 atoms, 128 k-points, spin-polarised, light settings) on 4 vCPUs (Intel Xeon), summing to 63 s.", "r²SCAN relaxation (5 atoms, 9×9×9 k-mesh, 4 steps): 6 s on 4 vCPUs (Intel Xeon).", "r²SCAN single point with band energies (5 atoms, 686 k-points, bands at 140 k-points): 8 s on 4 vCPUs (Intel Xeon).", "r²SCAN single point, 5 runs (5 atoms): from 5 s (9×9×9 k-mesh) to 9 s (12×12×12 k-mesh) on 4 vCPUs (AMD EPYC), summing to 35 s.", "r²SCAN single point, 2 runs (80 atoms, 108 k-points): 4.0 min and 8.5 min (spin-polarised) on 16 vCPUs (AMD EPYC).", "r²SCAN relaxation, 2 runs (5 atoms): 6 s (128 k-points, 4 steps) and 6 s (5×5×5 k-mesh, 5 steps) on 4 vCPUs (AMD EPYC).", "r²SCAN relaxation, 2 runs (80 atoms, 60 k-points): 6.2 min (8 steps) and 12 min (spin-polarised, 7 steps) on 16 vCPUs (AMD EPYC).", "r²SCAN single point with band energies, 2 runs (5 atoms, 128 k-points): 5 s (bands at 4 k-points) and 7 s (bands at 49 k-points) on 4 vCPUs (AMD EPYC).", "The learned potential PET-OMat, relaxations of the shaken end members, with the choice of their supercell (80 atoms): 38 s on 4 vCPUs (AMD EPYC).", "icet and the learned potential PET-OMat, search for a special quasirandom structure, and its relaxation to start DFT from (80 atoms): 32 s on 4 vCPUs (Intel Xeon).", "r²SCAN relaxation, unconverged (80 atoms, 60 k-points, spin-polarised, 6 steps): 22 min on 16 vCPUs (AMD EPYC).", "Together these used 14 vCPU-hours.", "Its runs, timed or not, include those on its pure end members."]}}